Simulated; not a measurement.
{"material": "amorphous Si₃N₄", "defect": "C in place of N", "method": "These results are calculated by density functional theory, in the hybrid HSE06 unless a key names another functional. The film is modelled by 6 periodic cells, with no surface, which were chosen from 32 for a low energy, a wide gap and few dangling bonds. First learned NEP potentials quenched them from the melt at about 20 K/ps and a chosen density, with springs against gas molecules, and the learned PET-MAD-S 1.6 annealed those. r²SCAN then aged each by keeping whichever of over 100 local disturbances lowered it, and r²SCAN+rVV10 relaxed it to zero stress. Plain r²SCAN then relaxed its atoms once more. Each site is a random N atom of a cell. The film only relaxes about the defect, and isn't melted or annealed with it, so an impurity that was there during growth may be bonded otherwise. Our plane-wave PAW DFT code relaxed each charge at fixed volume and spin, first in r²SCAN (500 eV) from distorted starts and from the neighbouring charges' structures, and then in HSE06 (450 eV) from the best of those, at Γ. Spin–orbit coupling and zero-point motion are left out. Charged cells have Kumagai and Oba's correction, and vertical levels that of Gake et al., both in our own code, with the film's dielectric constants from perturbation theory in r²SCAN, at Γ in one to three of its cells.", "known_error": "In our tests, mostly on vacancies, H and main-group guests in oxides and nitrides, a site's thermodynamic level in HSE06 moved by 0.05 eV in VASP at the same structures (root mean square), by 0.2 in a cell four times as large, and by 0.2 with 60% more starts, which moved a mean of six sites by 0.1. Most hardly moved, and a few by 1 eV or more. Those starts moved HSE06's vertical levels by 0.4 eV, and formation energies in both HSE06 and r²SCAN by 0.2, apart from two sites in Si₃N₄. Where we compared them, HSE06's gaps of such cells lay from about 1.5 eV under measured ones (SiO₂ and AlN) to about 1 over (Nb₂O₅), so whether a level near an edge is in a real film's gap isn't settled.", "check_against_measurements": "We found no measured level of an identified defect in an amorphous nitride. In HSE06, eleven vertical levels in amorphous oxides were 0.9 eV from measured absorption, photoemission and detrapping energies (root mean square), which misses our bar of 0.6, though an absorption also has the attraction that these leave out. The error in a change was 1.2 eV, against 2.1 for predicting none. HSE06's thermodynamic levels in two silicate glasses failed against redox potentials in melts: under 80% of pairs were in order, and changes were worse than predicting none. A melt compensates each charge and these cells don't, and the errors follow the defect's charge, by about 1 eV for each unit.", "warnings": ["Some of these results are doubtful; see the notes after them."], "definitions": "A level is the Fermi level at which two relaxed charges are equal in energy, whatever barrier lies between them. A vertical level keeps the atoms of its first charge, and has no attraction between electron and hole. Each method's edges are its own highest filled and lowest empty levels of the same cell with nothing added. They can be tail states, and they and the film's own traps can lie on the miscoordinated atoms that a fast quench leaves. U is the level at which a charge gains an electron less that at which it loses one. It is given only at sites where every carrier is on or beside the defect, so its mean needn't be the difference of the mean levels. A carrier counts as spread if under about half of it lies in a sphere of 15 atoms' volume. So small a cell can't hold a shallow, hydrogen-like state. A state with no unpaired electron is spin-restricted. Each method has its own state of each charge, which is the lowest that it found, except that one with a spread carrier has to be 0.7 eV lower to count, and one with a carrier trapped elsewhere 0.5 eV. Charges that weren't tried can be lower, as the film itself can trap further carriers. A bond is any contact within 0.45 Å of the covalent radii's sum that no third atom bridges at over 80°. Formation energies have the Fermi level at the method's own valence edge, and exchange atoms with graphite and N₂ molecules. They leave out what the glass itself gained, where undoing the defect shows a gain. An atom's spin or share is that in its Voronoi cell.", "charges_tried": ["+2", "+1", "0", "−1"], "site": "2 of 6", "place_angstrom": [7.0, 0.95, 1.13], "bonds_of_the_N_that_was_there_in_r2scan": "Si at 1.69, Si at 1.70, Si at 1.71 Å", "the_host_cells_atoms_by_number_of_bonds_in_r2scan": {"N": {"2": 1, "3": 60, "4": 3}, "Si": {"4": 46, "5": 2}}, "structure_before_relaxing_made_from_the_r2scan_host": {"lattice_angstrom": [[10.619, -0.158, -0.106], [-0.158, 10.69, -0.141], [-0.106, -0.141, 10.479]], "positions_angstrom": {"N1": [0.55, 4.46, 7.62], "N2": [4.6, 6.64, 1.6], "N3": [0.06, 0.04, 9.48], "N4": [8.17, 7.61, 5.54], "N5": [5.01, 1.41, 7.91], "N6": [9.99, 6.92, 7.73], "N7": [3.79, 0.19, 2.84], "N8": [1.54, 6.43, 2.78], "N9": [5.34, 2.45, 2.53], "N10": [9.63, 4.79, 9.61], "N11": [8.57, 9.39, 0.23], "N12": [2.85, 2.61, 3.83], "N13": [8.96, 4.4, 1.33], "N14": [6.06, 8.9, 1.23], "N15": [9.39, 5.34, 3.94], "N16": [0.97, 1.73, 7.36], "N17": [8.9, 1.53, 7.37], "N18": [7.3, 2.91, 9.3], "N19": [1.65, 4.62, 5.12], "N20": [2.07, 8.1, 8.61], "N21": [0.48, 9.07, 1.73], "N22": [0.34, 3.34, 2.8], "N23": [2.88, 5.61, 7.9], "N24": [4.03, 3.67, 6.18], "N25": [1.42, 6.94, 6.08], "N26": [4.28, 9.87, 5.14], "N27": [3.47, 9.45, 0.34], "N28": [5.15, 1.53, 4.97], "N29": [1.36, 10.52, 4.1], "N30": [-0.05, 8.21, 4.43], "N31": [8.09, 2.64, 3.16], "N32": [10.11, 2.69, 4.92], "N33": [9.4, 1.93, 0.3], "N34": [3.03, 3.09, 8.62], "N35": [6.72, 2.96, 6.47], "N36": [8.3, 8.12, 2.8], "N37": [1.63, 1.11, 1.49], "N38": [6.93, 7.29, 7.66], "N39": [3.98, 5.3, 3.74], "N40": [2.85, 8.22, 4.15], "N41": [4.43, 7.19, 9.51], "N42": [4.89, 9.41, 8.45], "N43": [5.58, 4.73, 8.1], "N44": [5.77, 7.71, 4.06], "N45": [2.2, 6.57, 0.4], "N46": [4.1, 1.62, 0.25], "N47": [9.72, 0.06, 5.54], "N48": [6.36, 5.55, 5.37], "N49": [7.35, 0.08, 9.34], "N50": [6.81, -0.2, 6.52], "N51": [6.74, 5.3, 2.7], "N52": [0.83, 9.57, 6.78], "N53": [9.88, 0.44, 2.74], "N54": [2.98, 3.95, 1.55], "N55": [4.83, 7.48, 6.45], "N56": [7.17, 5.92, -0.07], "N57": [9.87, 6.99, 0.83], "N58": [8.34, 4.55, 7.32], "N59": [5.41, 4.22, 0.36], "N60": [8.78, 9.35, 7.65], "N61": [2.68, 0.18, 8.81], "N62": [6.59, 10.54, 3.47], "N63": [0.72, 2.88, 10.04], "Si64": [0.19, 9.79, 5.16], "Si65": [4.62, 8.1, 0.63], "Si66": [0.58, 10.62, 2.52], "Si67": [3.36, 0.32, 1.18], "Si68": [1.91, 2.86, 2.38], "Si69": [5.16, 2.37, 6.41], "Si70": [6.01, 0.01, 8.06], "Si71": [3.22, 4.07, 4.69], "Si72": [8.54, 7.73, 7.23], "Si73": [5.89, 0.03, 5.09], "Si74": [6.84, 1.52, 2.72], "Si75": [4.31, 8.19, 5.04], "Si76": [7.69, 1.59, 10.31], "Si77": [8.51, -0.06, 6.72], "Si78": [5.98, 5.63, 1.19], "Si79": [5.6, 5.83, 3.87], "Si80": [3.21, 9.35, 9.07], "Si81": [0.13, 4.29, 4.31], "Si82": [1.45, 7.29, 4.33], "Si83": [6.7, 8.83, 2.92], "Si84": [3.69, 1.57, 9.02], "Si85": [9.71, 1.98, 3.33], "Si86": [8.93, 9.93, 9.21], "Si87": [9.95, 3.58, 0.15], "Si88": [8.23, 4.39, 2.87], "Si89": [1.65, 5.39, 6.66], "Si90": [4.47, 3.08, 1.15], "Si91": [3.94, 4.32, 7.79], "Si92": [1.3, 3.11, 8.44], "Si93": [10.22, 1.64, 6.21], "Si94": [6.99, 10.07, 0.37], "Si95": [4.25, 1.71, 3.57], "Si96": [9.39, 8.5, 1.46], "Si97": [3.05, 5.73, 2.02], "Si98": [9.09, 7.19, 4.14], "Si99": [6.51, 7.19, 5.89], "Si100": [0.37, 1.46, 0.15], "Si101": [1.14, 0.17, 8.07], "Si102": [8.85, 5.76, 0.32], "Si103": [7.93, 2.86, 7.65], "Si104": [2.77, 6.66, 9.3], "Si105": [0.94, 7.31, 1.36], "Si106": [5.31, 7.75, 8.09], "Si107": [6.71, 4.64, 6.7], "Si108": [2.96, 9.94, 4.0], "Si109": [6.38, 4.36, 9.57], "Si110": [0.9, 7.96, 7.35], "Si111": [9.78, 5.19, 8.0], "C112": [7.0, 0.95, 1.13]}}, "gap_in_hse06_ev": 4.48, "gap_in_r2scan_ev": 3.59, "levels": [{"charges": "+2/+1", "above_valence_edge_in_hse06_ev": -0.38, "below_conduction_edge_in_hse06_ev": 4.86, "above_valence_edge_in_r2scan_ev": -0.93, "notes_on_hse06": ["Here it lies below the valence edge, so charge +2 is at best metastable."]}, {"charges": "+1/0", "above_valence_edge_in_hse06_ev": 1.48, "below_conduction_edge_in_hse06_ev": 3.0, "above_valence_edge_in_r2scan_ev": 0.84}, {"charges": "0/−1", "above_valence_edge_in_hse06_ev": 2.28, "below_conduction_edge_in_hse06_ev": 2.2, "above_valence_edge_in_r2scan_ev": 1.59}], "vertical_levels": [{"from_charge": "+2", "to_charge": "+1", "above_valence_edge_in_hse06_ev": 1.02, "below_conduction_edge_in_hse06_ev": 3.46}, {"from_charge": "+1", "to_charge": "0", "above_valence_edge_in_hse06_ev": 2.38, "below_conduction_edge_in_hse06_ev": 2.1}, {"from_charge": "0", "to_charge": "+1", "above_valence_edge_in_hse06_ev": 0.61, "below_conduction_edge_in_hse06_ev": 3.87}, {"from_charge": "0", "to_charge": "−1", "above_valence_edge_in_hse06_ev": 3.49, "below_conduction_edge_in_hse06_ev": 0.99}, {"from_charge": "−1", "to_charge": "0", "above_valence_edge_in_hse06_ev": 0.83, "below_conduction_edge_in_hse06_ev": 3.65}], "u_by_charge_in_hse06_ev": {"+1": 1.85, "0": 0.81}, "states_in_hse06": [{"charge": "+2", "unpaired_electrons": 1, "carriers": "on or beside the defect", "formation_energy_in_r2scan_ev": 3.54, "correction_included_in_hse06_ev": 0.84, "bonds_of_the_added_C": "N at 1.41, Si at 1.89, Si at 1.97, Si at 2.15 Å", "new_bonds_between_anions": ["N9–C112 at 1.40 Å"], "atoms_with_most_spin": [{"atom": "N9", "spin": 0.42, "from_the_added_atom_angstrom": 1.4, "bonds": "C at 1.41, Si at 1.79, Si at 1.91 Å"}, {"atom": "C112", "spin": 0.19}], "other_minima": [{"uncorrected_energy_over_this_in_hse06_ev": -0.37, "unpaired_electrons": 1, "carriers": "some trapped elsewhere in the film"}], "unpaired_electrons_tried_in_either_method": [1, 3], "starts": {"HSE06": 2, "r²SCAN": 18}, "largest_force_ev_per_angstrom": 0.024, "relaxed_positions_of_atoms_that_moved_over_0.15_angstrom": {"N9": [5.55, 2.04, 1.99], "N11": [8.46, 9.54, 0.39], "N12": [3.14, 2.59, 3.67], "N22": [0.5, 3.37, 2.91], "N26": [4.35, 9.94, 5.02], "N28": [5.4, 1.58, 4.78], "N31": [8.29, 2.63, 3.3], "N32": [10.27, 2.77, 5.07], "N46": [3.96, 1.58, 0.14], "N49": [7.22, 0.18, 9.5], "N53": [9.71, 0.57, 2.84], "N60": [8.68, 9.38, 7.77], "N62": [6.88, 10.35, 3.56], "Si74": [7.93, 0.98, 2.88], "Si76": [7.56, 1.75, 10.38], "Si81": [0.25, 4.38, 4.39], "Si84": [3.62, 1.52, 8.88], "Si85": [9.94, 2.14, 3.51], "Si86": [8.83, 10.02, 9.31], "Si90": [4.39, 3.08, 0.9], "Si94": [6.83, 10.14, 0.46], "Si95": [4.5, 1.6, 3.37], "C112": [6.67, 1.4, 1.43]}}, {"charge": "+1", "unpaired_electrons": 0, "carriers": "on or beside the defect", "lowest_of_the_charges_tried_at_fermi_levels": "below 1.48 eV", "formation_energy_in_r2scan_ev": 2.61, "correction_included_in_hse06_ev": 0.23, "bonds_of_the_added_C": "N at 1.30, Si at 1.89, Si at 1.99 Å", "new_bonds_between_anions": ["N62–C112 at 1.31 Å"], "shortest_new_or_shortened_unbridged_contacts_between_the_films_cations": ["Si74–Si76 at 2.34 Å"], "other_minima": [{"uncorrected_energy_over_this_in_hse06_ev": 1.05, "unpaired_electrons": 2, "carriers": "some trapped elsewhere in the film"}], "unpaired_electrons_tried_in_either_method": [0, 2], "starts": {"HSE06": 2, "r²SCAN": 20}, "largest_force_ev_per_angstrom": 0.034, "relaxed_positions_of_atoms_that_moved_over_0.15_angstrom": {"N9": [5.3, 2.56, 2.38], "N14": [6.05, 8.69, 1.22], "N28": [5.29, 1.52, 4.87], "N31": [8.15, 2.85, 3.18], "N44": [5.73, 7.57, 4.05], "N49": [7.2, 0.17, 9.71], "N60": [8.65, 9.39, 7.81], "N62": [6.62, 10.18, 3.4], "Si74": [6.94, 2.12, 2.22], "Si76": [7.6, 1.81, 10.49], "Si83": [6.67, 8.43, 2.87], "Si86": [8.87, 10.01, 9.35], "Si88": [8.34, 4.55, 2.88], "Si90": [4.37, 3.15, 1.03], "Si94": [7.03, 9.98, 0.65], "C112": [7.05, 0.25, 2.52]}}, {"charge": "0", "unpaired_electrons": 1, "carriers": "on or beside the defect", "lowest_of_the_charges_tried_at_fermi_levels": "above 1.48 eV and below 2.28 eV", "formation_energy_in_r2scan_ev": 3.45, "bonds_of_the_added_C": "N at 1.40, Si at 1.82, Si at 1.87 Å", "new_bonds_between_anions": ["N62–C112 at 1.40 Å"], "shortest_new_or_shortened_unbridged_contacts_between_the_films_cations": ["Si74–Si76 at 2.33 Å"], "atoms_with_most_spin": [{"atom": "C112", "spin": 0.57}, {"atom": "N62", "spin": 0.16, "from_the_added_atom_angstrom": 1.4, "bonds": "C at 1.40, Si at 1.76, Si at 1.76 Å"}], "unpaired_electrons_tried_in_either_method": [1], "starts": {"HSE06": 1, "r²SCAN": 14}, "largest_force_ev_per_angstrom": 0.033, "relaxed_positions_of_atoms_that_moved_over_0.15_angstrom": {"N9": [5.29, 2.61, 2.4], "N14": [6.08, 8.64, 1.23], "N28": [5.28, 1.51, 4.87], "N31": [8.14, 2.83, 3.16], "N36": [8.34, 7.97, 2.82], "N44": [5.74, 7.56, 4.07], "N49": [7.21, 0.17, 9.69], "N60": [8.65, 9.39, 7.81], "N62": [6.59, 10.15, 3.44], "Si74": [6.92, 2.06, 2.21], "Si76": [7.59, 1.81, 10.49], "Si83": [6.68, 8.48, 2.9], "Si86": [8.84, 10.02, 9.35], "Si88": [8.33, 4.54, 2.87], "Si90": [4.37, 3.16, 1.04], "Si94": [7.01, 10.01, 0.7], "C112": [7.0, 0.26, 2.45]}}, {"charge": "−1", "unpaired_electrons": 0, "lowest_of_the_charges_tried_at_fermi_levels": "above 2.28 eV", "formation_energy_in_r2scan_ev": 5.05, "correction_included_in_hse06_ev": 0.22, "bonds_of_the_added_C": "Si at 1.71, Si at 1.72, Si at 1.73 Å", "unpaired_electrons_tried_in_either_method": [0], "starts": {"HSE06": 1, "r²SCAN": 9}, "largest_force_ev_per_angstrom": 0.021, "relaxed_positions_of_atoms_that_moved_over_0.15_angstrom": {"C112": [6.83, 0.98, 1.08]}}], "notes_on_the_results": {"warnings": ["In Si₃N₄, in both HSE06 and r²SCAN, a longer search lowered a few sites of defects in place of N by 2 eV or more, as the network rebonded about them, so these formation energies are the least settled."]}}